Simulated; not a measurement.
{"series": "Capture at the (0/-1) level of interstitial Co, in several hosts", "what_changes": "the host", "about": "These values are gathered from the members' own records, and the series may have further members that aren't given here. A pair of members is compared in the methods that have both. The methods disagree on it if two put it in opposite orders, each by more than any stated margin, and it's otherwise too close to tell if one is within that margin. Signs are counted likewise. A percentage is null where the mean size is within the margin. Agreement between methods doesn't show that they're right.", "quantities": [{"quantity": "the level above the valence band, in eV", "methods_and_checks": ["DFT, in supercells of 120 to 224 sites, with the screened hybrid HSE06, r²SCAN with 1/ε∞ of exact exchange (DD-r²SCAN), the middle-range hybrid HISS and plain r²SCAN. Each has its own band edges and its own curves, along the line between the two charges' minima. A small v is a vacancy. HSE06's levels passed their lab check, missing 55 measured ones, mostly in Si, Ge and GaN, by 0.13 eV on average (10% of the gap), while HISS's and r²SCAN's failed it. HSE06's differences within a host missed by 0.14 eV, nearly their own mean size, its only three in oxides were about 0.4 eV too shallow, and no gate oxide or silicon nitride was checked."], "members": [{"member": "Co_i in 4H-SiC", "note": "0 is never the stable charge.", "HSE06": 2.04, "DD-r²SCAN": 2.17, "HISS": 2.57, "r²SCAN": 1.38}, {"member": "Co_i in monoclinic HfO₂", "note": "Its own record has further notes.", "HSE06": 5.13, "DD-r²SCAN": 5.83, "HISS": 6.03, "r²SCAN": 3.94}, {"member": "Co_i in α-Al₂O₃", "note": "0 is never the stable charge. Its own record has further notes.", "HSE06": 7.2, "DD-r²SCAN": 8.88, "HISS": 8.19, "r²SCAN": 6.11}], "agreement": {"margin": 0.03, "all methods": {"on_each_member's_sign": {"agree": 3, "disagree": 0}, "on_each_pair's_order": {"agree": 3, "disagree": 0}}, "DD-r²SCAN against HSE06": {"on_each_member's_sign": {"agree": 3, "disagree": 0}, "on_each_pair's_order": {"agree": 3, "disagree": 0}, "mean_difference": 0.837, "mean_absolute_difference_as_percent_of_the_mean_size": 17.5, "mean_absolute_difference_in_changes_between_members_as_percent_of_their_mean_size": 30.0}, "HISS against HSE06": {"on_each_member's_sign": {"agree": 3, "disagree": 0}, "on_each_pair's_order": {"agree": 3, "disagree": 0}, "mean_difference": 0.807, "mean_absolute_difference_as_percent_of_the_mean_size": 16.8, "mean_absolute_difference_in_changes_between_members_as_percent_of_their_mean_size": 8.9}, "r²SCAN against HSE06": {"on_each_member's_sign": {"agree": 3, "disagree": 0}, "on_each_pair's_order": {"agree": 3, "disagree": 0}, "mean_difference": -0.98, "mean_absolute_difference_as_percent_of_the_mean_size": 20.5, "mean_absolute_difference_in_changes_between_members_as_percent_of_their_mean_size": 10.3}}}, {"quantity": "the mean of the two charges' relaxation energies, in eV", "methods_and_checks": ["DFT, in supercells of 120 to 224 sites, with the screened hybrid HSE06, r²SCAN with 1/ε∞ of exact exchange (DD-r²SCAN), the middle-range hybrid HISS and plain r²SCAN. Each has its own band edges and its own curves, along the line between the two charges' minima. A small v is a vacancy. These missed their lab check: 20 in HSE06, mostly in GaN, were too large by 0.17 eV on average (53% of their mean), as an offset and not a factor, though changes within a host were good to 28%."], "members": [{"member": "Co_i in 4H-SiC", "note": "0 is never the stable charge.", "HSE06": 0.34, "DD-r²SCAN": 0.35, "HISS": 0.38, "r²SCAN": 0.32}, {"member": "Co_i in monoclinic HfO₂", "note": "Its own record has further notes.", "HSE06": 0.95, "DD-r²SCAN": 0.92, "HISS": 1.04, "r²SCAN": 0.87}, {"member": "Co_i in α-Al₂O₃", "note": "0 is never the stable charge. Its own record has further notes.", "HSE06": 2.02, "DD-r²SCAN": 2.33, "HISS": 2.12, "r²SCAN": 1.89}], "agreement": {"margin": 0.03, "all methods": {"on_each_member's_sign": {"agree": 3, "disagree": 0}, "on_each_pair's_order": {"agree": 3, "disagree": 0}}, "DD-r²SCAN against HSE06": {"on_each_member's_sign": {"agree": 3, "disagree": 0}, "on_each_pair's_order": {"agree": 3, "disagree": 0}, "mean_difference": 0.0967, "mean_absolute_difference_as_percent_of_the_mean_size": 10.6, "mean_absolute_difference_in_changes_between_members_as_percent_of_their_mean_size": 20.2}, "HISS against HSE06": {"on_each_member's_sign": {"agree": 3, "disagree": 0}, "on_each_pair's_order": {"agree": 3, "disagree": 0}, "mean_difference": 0.0767, "mean_absolute_difference_as_percent_of_the_mean_size": 6.9, "mean_absolute_difference_in_changes_between_members_as_percent_of_their_mean_size": 3.6}, "r²SCAN against HSE06": {"on_each_member's_sign": {"agree": 3, "disagree": 0}, "on_each_pair's_order": {"agree": 3, "disagree": 0}, "mean_difference": -0.0767, "mean_absolute_difference_as_percent_of_the_mean_size": 6.9, "mean_absolute_difference_in_changes_between_members_as_percent_of_their_mean_size": 6.5}}}, {"quantity": "the classical barrier to capturing an electron, in eV, where the level is in the gap and the curves give one under 2.5", "methods_and_checks": ["DFT, in supercells of 120 to 224 sites, with the screened hybrid HSE06, r²SCAN with 1/ε∞ of exact exchange (DD-r²SCAN), the middle-range hybrid HISS and plain r²SCAN. Each has its own band edges and its own curves, along the line between the two charges' minima. A small v is a vacancy. These missed their lab check: half of 16 in HSE06 were 0.12 to 2.3 eV where the measured activation energy is under 0.09, so a high one doesn't show that the real capture is slow."], "members": [{"member": "Co_i in 4H-SiC", "note": "0 is never the stable charge."}, {"member": "Co_i in monoclinic HfO₂", "note": "Its own record has further notes.", "HSE06": 0.04, "DD-r²SCAN": 0.01, "HISS": 0.06, "r²SCAN": 0.01}, {"member": "Co_i in α-Al₂O₃", "note": "0 is never the stable charge. Its own record has further notes."}]}]}